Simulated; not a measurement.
{"formula": "Cs4FeO4", "space_group": "P2_1/c", "property": "relaxed structure and formation energy", "method": {"name": "r²SCAN+U (U = 2.5 eV on Fe)", "program": "dft", "known_error": "On oxides and halides with a U in our tests, it missed measured formation enthalpies by 0.03 eV per atom and volumes by 1% on average. Its competing phases and elements may have used one too. Put on one zero, their energies agreed within 0.13 meV per atom in nine of ten, but about one magnetic run in fifty ended in another state."}, "notes": ["The hull is built from a list of measured and predicted phases of these elements, in the same method. Most of those were relaxed by a learned potential and then loosely by DFT, which in a few left the potential's cell as it was.", "The energies of the metals with a U, and of O₂, F₂ and Cl₂, each have a shift that is fitted to measured formation enthalpies.", "A label such as Cs1 counts that element's sites, in the structure's order.", "The formation energy is relative to bcc Cs, Fe's fitted energy and O₂'s fitted energy.", "In our tests on oxides, the gap in r²SCAN with a U missed measured ones by 0.5 eV on average, and was about as often too wide as too narrow.", "r²SCAN+U can choose the wrong magnetic order, or give one to a crystal that really has none."], "caution": "Some of these results are doubtful; see the notes after them.", "values": {"formation_energy_eV_per_atom": -1.515, "energy_above_hull_meV_per_atom": 0, "band_gap_eV": 1.11, "gap_is_direct": true, "least_direct_gap_eV": 1.11, "density_g_per_cm3": 5.01, "volume_Å3_per_atom": 24.01, "magnetic_order": "antiferromagnetic", "kind_of_order_is_decided_in_this_method": false, "net_moment_μB_per_formula_unit": 0.0, "dimensions_of_bonding": 3, "is_polar": false, "nearest_neighbours_Å": {"Fe–O": 1.79, "Cs–O": 2.88}, "neighbours": {"Cs1": "6 O at 2.94 to 3.77 Å and 2 Fe at 3.65 and 3.68 Å [1 more O at 3.95 Å]", "Cs2": "5 O at 2.97 to 3.11 Å [1 more O at 4.00 Å]", "Cs3": "6 O (4 at 2.88 to 3.09 and 2 at 3.53 to 3.74 Å), 1 Fe at 3.61 Å and 3 Cs (1 at 3.61, 1 at 3.67 and 1 at 3.68 Å)", "Cs4": "5 O at 2.88 to 3.20 Å", "Fe": "4 O (1 at 1.79, 2 at 1.82 and 1 at 1.83 Å) [FeO₄ tetrahedron, angles 102 to 126°]", "O1 and O2": "1 Fe at 1.79 to 1.82 Å and 5 Cs at 2.88 to 3.37 Å", "O3": "1 Fe at 1.82 Å and 6 Cs (5 at 2.89 to 3.18 and 1 at 3.77 Å)", "O4": "1 Fe at 1.83 Å and 6 Cs at 2.88 to 3.74 Å"}, "shortest_distances_of_other_pairs_Å": {"Cs–Fe": 3.43}, "lowest_mixture_of_other_formulas": [{"formula": "Cs8Fe2O7", "space_group": "P2_1/c", "share_of_atoms": 0.472, "formation_energy_eV_per_atom": -1.517, "structure_is_from": "the Materials Project"}, {"formula": "Cs6Fe2O7", "space_group": "P2_1/c", "share_of_atoms": 0.417, "formation_energy_eV_per_atom": -1.554, "structure_is_by_analogy": true}, {"formula": "Cs2O2", "space_group": "Immm", "share_of_atoms": 0.111, "formation_energy_eV_per_atom": -1.218, "structure_is_from": "the Materials Project"}], "energy_above_that_mixture_meV_per_atom": -16}, "structure": {"cell": {"a": 10.859, "b": 6.93, "c": 11.625, "beta": 98.94}, "sites": [["Cs", "4e", 0.0641, 0.0799, 0.3259], ["Cs", "4e", 0.1613, 0.619, 0.5075], ["Cs", "4e", 0.3905, 0.7087, 0.7866], ["Cs", "4e", 0.4071, 0.2353, 0.9317], ["Fe", "4e", 0.2408, 0.1309, 0.6465], ["O", "4e", 0.0936, 0.2246, 0.5785], ["O", "4e", 0.1984, 0.5012, 0.2696], ["O", "4e", 0.3363, 0.1524, 0.1648], ["O", "4e", 0.3395, 0.5368, 0.0808]], "relaxed_in": "r²SCAN+U (U = 2.5 eV on Fe)", "before_relaxation": {"source": "a calculated one from the Materials Project", "space_group": "P2_1/c", "cell": {"a": 10.875, "b": 6.92, "c": 11.569, "beta": 98.87}, "sites": [["Cs", "4e", 0.0655, 0.0805, 0.3253], ["Cs", "4e", 0.1604, 0.6205, 0.5085], ["Cs", "4e", 0.3907, 0.707, 0.7876], ["Cs", "4e", 0.406, 0.2322, 0.9311], ["Fe", "4e", 0.2402, 0.129, 0.6459], ["O", "4e", 0.0941, 0.2238, 0.5791], ["O", "4e", 0.1976, 0.5048, 0.268], ["O", "4e", 0.3349, 0.1547, 0.1649], ["O", "4e", 0.3391, 0.5371, 0.0803]]}}, "notes_on_the_results": {"notes": ["DFT reaches this structure both by itself and after a learned potential has taken the relaxation's first steps. No distortion of lower symmetry was looked for, except any that an order of spins or orbitals brings, so the crystal may be unstable against one.", "The lowest orders that were compared lie within 1 meV per magnetic atom of each other, so in this method the crystal would order only below about 10 K, if at all, unless other pairs of spins couple more strongly.", "Another structure of this formula, one built by analogy with a form of Na₄FeO₄, in space group P-1, lies 2 meV per atom above the crystal, which counts as a tie, and its volume is about 2% larger.", "The relaxed crystal is itself among the listed phases, one from the Materials Project, and the Materials Project or the COD lists a sample in its space group.", "The magnetic order is undecided, since the lowest states are too close to rank with confidence.", "Occupations of the d shells' natural orbitals, out of 1 for each spin, with U = 2.5 eV on Fe: Fe, majority 0.99 × 4, 0.69 and minority 0.35, 0.28 × 2, 0.21, 0.18.", "The electrons with a U may settle in several states, and this is the lowest that a search found in this cell.", "The band gap is direct, at Γ. The conduction bands are as low at the zone-boundary point k = (0, 0, 0.5), to within 0.01 eV. Here k is in the reciprocal axes of the conventional cell."]}, "run_times": {"relaxation_and_ground_state": ["The learned potential PET-OMat, first guess at the structure, which DFT may not use (36 atoms): 10 s on 4 vCPUs (AMD EPYC).", "r²SCAN+U single point, 25 runs (spin-polarised): from 14 s (36 atoms, 8 k-points, light settings) to 1.9 min (36 atoms, 48 k-points) on 16 vCPUs (AMD EPYC), summing to 13 min.", "r²SCAN+U single point (36 atoms, 12 k-points, light settings): 23 s on 4 vCPUs (AMD EPYC).", "r²SCAN+U search for the lowest filling of the orbitals, 3 runs (36 atoms, 4 k-points, spin-polarised, light settings): 54 s to 2.2 min each on 4 vCPUs (AMD EPYC), summing to 5.1 min.", "r²SCAN+U relaxation, 2 runs (36 atoms, spin-polarised): 40 s (12 k-points, 3 steps) and 79 s (24 k-points, 8 steps) on 16 vCPUs (AMD EPYC).", "r²SCAN+U single point with band energies, 2 runs (36 atoms, 48 k-points, spin-polarised): 67 s (bands at 10 k-points) and 2.3 min (bands at 49 k-points) on 16 vCPUs (AMD EPYC).", "Together these used 5.2 vCPU-hours."]}}